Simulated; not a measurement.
{"formula": "LaSnS", "space_group": "P4/nmm", "property": "relaxed structure and formation energy", "method": {"name": "r²SCAN+rVV10", "program": "dft"}, "notes": ["A learned potential took the relaxation's first steps, and DFT finished it. No distortion of lower symmetry was looked for, except any that an order of spins or orbitals brings, so the crystal may be unstable against one.", "The values with spin–orbit coupling rest on a further run, with no atom moved. All the others leave it out.", "The hull is built from a list of measured and predicted phases of these elements, in the same method. Most of those were relaxed by a learned potential and then loosely by DFT, which in a few left the potential's cell as it was.", "The states at the Fermi level are averaged over about 0.1 eV.", "The formation energy is relative to double hcp La, grey Sn and orthorhombic S₈.", "Our list of phases has no other structure of this formula, so none was compared."], "structure": {"origin_choice": 2, "cell": {"a": 4.117, "c": 9.374}, "sites": [["La", "2c", 0.25, 0.25, 0.313], ["Sn", "2a", 0.75, 0.25, 0], ["S", "2c", 0.25, 0.25, 0.6254]], "relaxed_in": "r²SCAN+rVV10", "before_relaxation": {"source": "a calculated one from the Alexandria database", "space_group": "P4/nmm", "origin_choice": 2, "cell": {"a": 4.144, "c": 9.385}, "sites": [["La", "2c", 0.25, 0.25, 0.3162], ["Sn", "2a", 0.75, 0.25, 0], ["S", "2c", 0.25, 0.25, 0.6273]]}}, "values": {"formation_energy_eV_per_atom": -1.664, "energy_above_hull_meV_per_atom": 18, "cohesive_energy_eV_per_atom": 5.26, "band_gap_eV": 0.0, "states_at_fermi_level_per_eV_per_atom": 0.47, "unenhanced_sommerfeld_coefficient_mJ_per_K2_per_mol_of_atoms": 1.12, "density_g_per_cm3": 6.05, "volume_Å3_per_atom": 26.48, "magnetic_order": "none", "formation_energy_with_spin_orbit_eV_per_atom": -1.667, "band_gap_with_spin_orbit_eV": 0.0, "states_at_fermi_level_with_spin_orbit_per_eV_per_atom": 0.47, "dimensions_of_bonding": 3, "is_polar": false, "nearest_neighbours_Å": {"Sn–Sn": 2.91, "La–S": 2.93}, "neighbours": {"La": "5 S (1 at 2.93 and 4 at 2.97 Å) and 4 Sn at 3.58 Å", "Sn": "4 Sn at 2.91 Å and 4 La at 3.58 Å", "S": "5 La (1 at 2.93 and 4 at 2.97 Å) [SLa₅ square pyramid]"}, "lowest_mixture_of_other_formulas": [{"formula": "La2S3", "space_group": "Pnma", "share_of_atoms": 0.556, "formation_energy_eV_per_atom": -2.538, "structure_is_from": "the Materials Project"}, {"formula": "LaSn3", "space_group": "Pm-3m", "share_of_atoms": 0.444, "formation_energy_eV_per_atom": -0.612, "structure_is_from": "the Materials Project"}], "energy_above_that_mixture_meV_per_atom": 18}, "notes_on_the_results": {"notes": ["Through its 5 S, La shares edges with 8 La, and corners with 4 La (La–S–La 158°). That count leaves out Sn.", "The relaxed crystal is itself among the listed phases, one from Alexandria.", "No lower state came from starting with parallel or opposed spins."], "on_the_method": {"known_error": "On compounds with a large volume per atom in our tests, it missed measured formation enthalpies by 0.06 eV per atom and volumes by 1.7% on average. Its competing phases and elements may have used any of our builds. Put on one zero, their energies agreed within 0.13 meV per atom in nine of ten, but about one magnetic run in fifty ended in another state."}}, "run_times": {"relaxation_and_ground_state": ["The learned potential PET-MAD, first guess at the structure, which DFT may not use (6 atoms): 16 s on 4 vCPUs (AMD EPYC).", "r²SCAN+rVV10 single point, 10 runs: from 4 s (6 atoms, 216 k-points, light settings) to 18 s (6 atoms, 196 k-points, spin-polarised, light settings) on 4 vCPUs (AMD EPYC), summing to 99 s.", "r²SCAN+rVV10 single point, 2 runs (12 atoms, spin-polarised, light settings): 8 s (100 k-points) and 10 s (108 k-points) on 16 vCPUs (AMD EPYC).", "r²SCAN+rVV10 relaxation (6 atoms, 256 k-points, 6 steps): 19 s on 4 vCPUs (AMD EPYC).", "r²SCAN+rVV10 single point with band energies (6 atoms, 294 k-points, bands at 144 k-points): 6 s on 16 vCPUs (AMD EPYC).", "r²SCAN+rVV10 single point with density of states (6 atoms, 147 k-points, 1,176-point k-mesh for the density of states): 7 s on 4 vCPUs (AMD EPYC).", "r²SCAN+rVV10+SOC single point with density of states (6 atoms, 147 k-points, 1,176-point k-mesh for the density of states): 18 s on 16 vCPUs (AMD EPYC).", "Together these used 21 vCPU-minutes."]}}